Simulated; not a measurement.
{"formula": "K3Tm2ScSe6", "space_group": "C2/m", "property": "band gap", "method": {"name": "HSE06, without phonons or spin–orbit coupling", "program": "our DFT code", "known_error": "In our tests on six semiconductors with 4f electrons in the core, HSE06's gap was narrower than the measured one, mostly an edge of absorption, by 0.35 eV on average and by up to 0.6."}, "notes": ["HSE06's band edges were sought on its k-mesh, at points where the ground state's bands lie at or near their edges, and where its own levels pointed to a narrower gap. So a place that symmetry doesn't fix is usually taken from those bands, and is only rough.", "Real 4f levels can lie within the gap, and absorb light below it.", "Coordinates of k are in the reciprocal axes of the conventional cell.", "The remaining notes are on the crystal's structure and ground state.", "Tm is calculated as trivalent, with its 4f electrons held in the core, so their moment and levels are left out. Its PAW file is pslibrary's, regenerated with an added f projector that was set by agreement with VASP.", "Tm's empty 4f level may really lie below the conduction band, and narrow the gap."], "values": {"band_gap_eV": 2.57, "gap_type": "indirect", "valence_top_at": "Γ", "conduction_bottom_at": "zone-boundary point k = (0, 1, 0)", "least_direct_gap_eV": 3.21, "least_direct_gap_at": "near k = (0, 0.84, 0)"}, "structure": {"cell": {"a": 7.046, "b": 12.202, "c": 7.892, "beta": 107.33}, "sites": [["K", "2a", 0, 0, 0], ["K", "4g", 0, 0.3314, 0], ["Tm", "4h", 0, 0.1665, 0.5], ["Sc", "2d", 0, 0.5, 0.5], ["Se", "4i", 0.2424, 0, 0.7028], ["Se", "8j", 0.2301, 0.3373, 0.7022]], "relaxed_in": "r²SCAN+rVV10", "starting_structure": "a calculated one from the Alexandria database"}, "ground_state": {"method": "r²SCAN+rVV10", "program": "our DFT code", "energy_above_hull_meV_per_atom": 3, "band_gap_eV": 2.04, "magnetic_order_without_4f_moments": "none"}, "run_times": {"this_property": ["Our DFT code, HSE06 single point with band energies (12 atoms, 30 k-points, bands at 5 k-points): 3.1 min on 16 vCPUs (Intel Xeon)."]}}